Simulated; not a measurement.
{"formula": "MoPt6Au", "space_group": "P4/mmm", "property": "relaxed structure and formation energy", "method": {"name": "r²SCAN", "program": "our DFT code", "known_error": "On alloys and other crystals with few anions or none in our tests, it missed measured formation enthalpies by 0.05 eV per atom and volumes by 1.5% on average. Its competing phases and elements may have used any of our builds. Put on one zero, their energies agreed within 0.13 meV per atom in nine of ten, but about one magnetic run in fifty ended in another state."}, "notes": ["A learned potential took the relaxation's first steps, and DFT finished it. No distortion of lower symmetry was looked for, except any that an order of spins or orbitals brings, so the crystal may be unstable against one.", "The values with spin–orbit coupling rest on a further run, with no atom moved and the spins started along c. All the others leave it out. In our tests on six compounds, our DFT code and VASP differed by 0.01 eV per atom on average in the coupling's effect on the formation energy.", "The hull is built from a list of measured and predicted phases of these elements, in the same method. Most of those were relaxed by a learned potential and then loosely by DFT, which in a few left the potential's cell as it was.", "In our tests the cohesive energies of 22 transition metals missed by 0.4 eV per atom on average, and a compound carries its elements' errors in proportion.", "The states at the Fermi level are averaged over about 0.1 eV.", "A label such as Pt1 counts that element's sites, in the structure's order.", "The formation energy is relative to bcc Mo, fcc Pt and fcc Au.", "Our list of phases has no other structure of this formula, so none was compared."], "caution": "Some of these results are doubtful; see the notes after them.", "structure": {"cell": {"a": 3.959, "c": 7.916}, "sites": [["Mo", "1a", 0, 0, 0], ["Pt", "1c", 0.5, 0.5, 0], ["Pt", "1d", 0.5, 0.5, 0.5], ["Pt", "4i", 0, 0.5, 0.2383], ["Au", "1b", 0, 0, 0.5]], "relaxed_in": "r²SCAN", "before_relaxation": {"source": "a calculated one from the Alexandria database", "space_group": "P4/mmm", "cell": {"a": 3.995, "c": 7.966}, "sites": [["Mo", "1a", 0, 0, 0], ["Pt", "1c", 0.5, 0.5, 0], ["Pt", "1d", 0.5, 0.5, 0.5], ["Pt", "4i", 0, 0.5, 0.2379], ["Au", "1b", 0, 0, 0.5]]}}, "values": {"formation_energy_eV_per_atom": -0.17, "energy_above_hull_meV_per_atom": 27, "cohesive_energy_eV_per_atom": 5.56, "band_gap_eV": 0.0, "states_at_fermi_level_per_eV_per_atom": 0.85, "unenhanced_sommerfeld_coefficient_mJ_per_K2_per_mol_of_atoms": 2.0, "density_g_per_cm3": 19.59, "volume_Å3_per_atom": 15.51, "magnetic_order": "antiferromagnetic", "kind_of_order_is_decided_in_this_method": false, "net_moment_μB_per_formula_unit": 0.0, "formation_energy_with_spin_orbit_eV_per_atom": -0.157, "band_gap_with_spin_orbit_eV": 0.0, "states_at_fermi_level_with_spin_orbit_per_eV_per_atom": 0.82, "dimensions_of_bonding": 3, "is_polar": false, "nearest_neighbours_Å": {"Mo–Pt": 2.73, "Pt–Pt": 2.73, "Pt–Au": 2.8}, "neighbours": {"Mo": "12 Pt (8 at 2.73 and 4 at 2.80 Å) [cuboctahedron]", "Pt1": "8 Pt at 2.73 Å and 4 Mo at 2.80 Å [cuboctahedron]", "Pt2": "4 Au at 2.80 Å and 8 Pt at 2.87 Å [cuboctahedron]", "Pt3": "2 Mo at 2.73 Å, 8 Pt (2 at 2.73, 4 at 2.80 and 2 at 2.87 Å) and 2 Au at 2.87 Å [cuboctahedron]", "Au": "12 Pt (4 at 2.80 and 8 at 2.87 Å) [cuboctahedron]"}, "shortest_distances_of_other_pairs_Å": {"Mo–Au": 3.96, "Mo–Mo": 3.96, "Au–Au": 3.96}, "lowest_mixture_of_other_formulas": [{"formula": "MoPt8", "space_group": "I4/mmm", "share_of_atoms": 0.562, "formation_energy_eV_per_atom": -0.194, "structure_is_from": "Alexandria"}, {"formula": "MoPt4", "space_group": "I4/m", "share_of_atoms": 0.312, "formation_energy_eV_per_atom": -0.279, "structure_is_by_analogy": true}, {"formula": "Au", "share_of_atoms": 0.125}], "energy_above_that_mixture_meV_per_atom": 27}, "notes_on_the_results": {"notes": ["The magnetic order is undecided, since the lowest states are too close to rank with confidence. DFT often gives a metal weak moments that the real one lacks, so this one's may not be real."]}, "run_times": {"relaxation_and_ground_state": ["The learned potential PET-MAD, first guess at the structure, which DFT may not use (8 atoms): 16 s on 4 vCPUs (AMD EPYC).", "Our DFT code, r²SCAN single point, 10 runs: from 7 s (8 atoms, 294 k-points, light settings) to 39 s (8 atoms, 810 k-points, spin-polarised) on 4 vCPUs (AMD EPYC), summing to 3.2 min.", "Our DFT code, r²SCAN single point, 2 runs (16 atoms, spin-polarised): 12 s (196 k-points, light settings) and 52 s (392 k-points) on 16 vCPUs (AMD EPYC).", "Our DFT code, r²SCAN relaxation, 4 runs (spin-polarised, 4 steps): from 13 s (8 atoms, 294 k-points) to 49 s (16 atoms, 392 k-points) on 16 vCPUs (AMD EPYC), summing to 1.7 min.", "Our DFT code, r²SCAN single point, 2 runs (16 atoms, spin-polarised, light settings): 29 s (150 k-points) and 29 s (192 k-points) on 16 vCPUs (AMD EPYC).", "Our DFT code, r²SCAN single point with band energies (16 atoms, 392 k-points, bands at 111 k-points, spin-polarised): 35 s on 16 vCPUs (AMD EPYC).", "Our DFT code, r²SCAN single point with density of states (16 atoms, 98 k-points, 784-point k-mesh for the density of states, spin-polarised): 28 s on 16 vCPUs (AMD EPYC).", "Our DFT code, r²SCAN+SOC single point with density of states (16 atoms, 98 k-points, 784-point k-mesh for the density of states): 75 s on 16 vCPUs (AMD EPYC).", "Together these used 1.8 vCPU-hours."]}}